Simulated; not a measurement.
{"formula": "SrMoSiO5", "space_group": "C2/c", "property": "Raman spectrum", "method": {"name": "harmonic modes at Γ, from force constants by displacements in r²SCAN+U", "program": "The DFT code, with our own scripts for the modes and their symmetries", "known_error": "In our tests on 11 magnets with a gap, ten of them with a U, half of 62 measured Raman lines were met within 1.2%, and nine in ten within 3.8%."}, "notes": ["Only a few kinds of bond are examined in naming a mode's motion, so it may also stretch others.", "Scattering by magnons is left out.", "The remaining notes are on the crystal's structure and ground state.", "The gap in r²SCAN+U may be too narrow, but a U on Mo or W can also open a gap in a crystal that is really a metal.", "r²SCAN+U can choose the wrong magnetic order, or give one to a crystal that really has none."], "values": {"lines_allowed_by_symmetry": 21, "strongest_line_cm-1": null, "strongest_line_percent_of_area": null, "strongest_line_efficiency_1e-9_per_cm_per_sr": null, "total_efficiency_1e-9_per_cm_per_sr": null, "lines": [{"frequency_cm-1": 61, "symmetry": "Bg", "kinetic_energy_and_motion": "Sr 93%"}, {"frequency_cm-1": 113, "symmetry": "Bg", "kinetic_energy_and_motion": "O 79%, Si 17%; shifts SiO₄ groups"}, {"frequency_cm-1": 149, "symmetry": "Ag", "kinetic_energy_and_motion": "Sr 77%, O 18%"}, {"frequency_cm-1": 159, "symmetry": "Bg", "kinetic_energy_and_motion": "Sr 89%"}, {"frequency_cm-1": 209, "symmetry": "Bg", "kinetic_energy_and_motion": "O 92%; turns SiO₄ groups"}, {"frequency_cm-1": 255, "symmetry": "Ag", "kinetic_energy_and_motion": "O 72%, Sr 20%"}, {"frequency_cm-1": 260, "symmetry": "Bg", "kinetic_energy_and_motion": "O 80%, Si 18%; turns SiO₄ groups"}, {"frequency_cm-1": 295, "symmetry": "Ag", "kinetic_energy_and_motion": "O 83%, Si 16%"}, {"frequency_cm-1": 315, "symmetry": "Bg", "kinetic_energy_and_motion": "O 80%, Si 18%"}, {"frequency_cm-1": 328, "symmetry": "Bg", "kinetic_energy_and_motion": "O 86%"}, {"frequency_cm-1": 355, "symmetry": "Ag", "kinetic_energy_and_motion": "O 100%; bends SiO₄ groups"}, {"frequency_cm-1": 387, "symmetry": "Ag", "kinetic_energy_and_motion": "O 99%"}, {"frequency_cm-1": 447, "symmetry": "Ag", "kinetic_energy_and_motion": "O 96%; bends SiO₄ groups"}, {"frequency_cm-1": 519, "symmetry": "Bg", "kinetic_energy_and_motion": "O 77%, Si 23%; bends SiO₄ groups"}, {"frequency_cm-1": 540, "symmetry": "Ag", "kinetic_energy_and_motion": "O 73%, Si 27%; bends SiO₄ groups"}, {"frequency_cm-1": 542, "symmetry": "Bg", "kinetic_energy_and_motion": "O 73%, Si 27%; bends SiO₄ groups"}, {"frequency_cm-1": 639, "symmetry": "Bg", "kinetic_energy_and_motion": "O 99%; stretches Mo–O"}, {"frequency_cm-1": 848, "symmetry": "Bg", "kinetic_energy_and_motion": "O 60%, Si 40%; stretches Si–O antisymmetrically"}, {"frequency_cm-1": 864, "symmetry": "Ag", "kinetic_energy_and_motion": "O 76%, Si 24%; stretches Si–O"}, {"frequency_cm-1": 895, "symmetry": "Bg", "kinetic_energy_and_motion": "O 61%, Si 39%; stretches Si–O antisymmetrically"}, {"frequency_cm-1": 900, "symmetry": "Ag", "kinetic_energy_and_motion": "O 85%, Si 15%; stretches Si–O"}], "optical_modes_by_where_symmetry_allows_them": {"Raman": "9Ag + 12Bg", "infrared": "11Au + 13Bu"}}, "structure": {"cell": {"a": 6.795, "b": 9.088, "c": 7.295, "beta": 114.25}, "sites": [["Sr", "4e", 0, 0.3338, 0.25], ["Mo", "4a", 0, 0, 0], ["Si", "4e", 0, 0.6852, 0.25], ["O", "4e", 0, 0.0629, 0.25], ["O", "8f", 0.0975, 0.2145, 0.6197], ["O", "8f", 0.1838, 0.4258, 0.9045]], "relaxed_in": "r²SCAN+U (U = 2.7 eV on Mo)", "starting_structure": "a calculated one from the Alexandria database"}, "ground_state": {"method": "r²SCAN+U", "program": "dft", "energy_above_hull_meV_per_atom": 2, "magnetic_order": "antiferromagnetic"}, "notes_on_the_results": {"notes": ["The lines' areas aren't calculated. The DFT code gives a magnet's only in a GGA, and in PBEsol without a U this one has no gap, or almost none.", "A separate calculation of its harmonic spectrum, by frozen waves, found no imaginary mode at its own wavevectors."]}, "run_times": {"this_property": ["r²SCAN+U finite-difference Γ-point phonons with their ground state (32 atoms, 60 k-points, spin-polarised): 23 min on 16 vCPUs (Intel Xeon).", "PBEsol single point (32 atoms, 24 k-points, spin-polarised): 21 s on 4 vCPUs (Intel Xeon).", "Together these used 6.1 vCPU-hours."]}}